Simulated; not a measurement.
{"formula": "PbEu(OH)2Br2", "space_group": "Cm", "property": "Mössbauer parameters", "of": {"nucleus": "151Eu"}, "method": {"name": "r²SCAN", "program": "dft", "known_error": "In our tests its isomer shifts missed 26 measured ones by 1.3 mm/s on average, of a range of 14."}, "notes": ["The parameters are for atoms at rest. Velocities are for the γ ray of 21.54 keV. The coupling is eQVzz, for the ground level's tabulated quadrupole moment Q of +903 mb (Stone, IAEA, INDC(NDS)-0833, 2021).", "The isomer shift is against EuF₃, from the density at the nucleus by a straight line that is fitted to the measured shifts of 26 sites. It spreads the shifts of Eu(II) about half as widely again as they are measured. For Eu(III) it has held only in oxides and a fluoride. Beside Cl and Br, r²SCAN left that ion partly divalent, and its shift 4 mm/s too low. We haven't compared this nucleus's calculated couplings with measured ones.", "Spin–orbit coupling is left out, which can move the gradients at and beside Pb and Eu. In our tests it moved some heavy elements' by next to nothing, and Bi's in Bi₂Se₃ by over half.", "The gradients are those of the magnetic state, whose order, uneven filling of the orbitals or slight distortion can give a site a gradient or an asymmetry that the structure's symmetry forbids.", "The remaining notes are on the crystal's structure and ground state.", "r²SCAN can make the volume of a compound of divalent Eu 5% too small.", "r²SCAN puts europium's filled 4f states too high, so the real gap may be much wider than r²SCAN's.", "With spin–orbit coupling a gap in r²SCAN is usually too narrow, so it needn't be nearer the real one than the gap without.", "r²SCAN can choose the wrong magnetic order, or give one to a crystal that really has none."], "caution": "The crystal's structure or ground state is in some doubt; see the notes after the results.", "structure": {"cell": {"a": 11.528, "b": 4.058, "c": 7.467, "beta": 118.53}, "sites": [["Pb", "2a", 0, 0, 0], ["Eu", "2a", 0.3469, 0, 0.4918], ["O", "2a", 0.3797, 0, 0.8469], ["O", "2a", 0.9731, 0, 0.6672], ["H", "2a", 0.0547, 0, 0.6601], ["H", "2a", 0.3071, 0, 0.8773], ["Br", "2a", 0.6197, 0, 0.4571], ["Br", "2a", 0.7632, 0, 0.1065]], "relaxed_in": "r²SCAN", "starting_structure": "a calculated one from the Open Quantum Materials Database"}, "values": {"sites": {"Eu": {"isomer_shift_mm_per_s": -13.4, "quadrupole_coupling_mm_per_s": 14.89, "Vzz_1e21_V_per_m2": 11.8, "asymmetry": 0.62, "Vzz_axis": "at 65° to its shortest bond (to O)"}}}, "ground_state": {"method": "r²SCAN", "program": "dft", "energy_above_hull_meV_per_atom": 0, "magnetic_order": "ferromagnetic", "kind_of_order_is_decided_in_this_method": false}, "notes_on_the_results": {"notes": ["No hyperfine field is given, since in our tests at Eu and Gd its contact part was 3 to 8 times the whole measured field.", "The remaining notes are on the crystal's structure and ground state.", "Going by its formulas, the lowest mixture of competing phases holds more trivalent Eu than the crystal does. r²SCAN binds that ion too weakly, and so puts the crystal too low against that mixture.", "The magnetic order is undecided, since the lowest states are too close to rank with confidence."]}, "run_times": {"this_property": ["r²SCAN single point with electric field gradients (8 atoms, 288 k-points, spin-polarised): 27 s on 16 vCPUs (Intel Xeon)."]}}